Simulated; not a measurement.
{"formula": "LiInSe2", "space_group": "Pna2_1", "property": "point defect", "of": {"defect": "Sn on In's site"}, "method": {"name": "DD-RSH-CAM supercell at one k-point, with the atoms held where r²SCAN+rVV10 left them after a search in PBEsol, and corrected for its size", "program": "VASP 6.6.1, with our DFT code for the band gap and the permittivities, and pydefect 0.10.1 for the correction", "known_error": "Seventeen donors' levels were 0.19 eV from measured ones on average, but the six deeper than 0.1 eV were 0.4 off and the worst 1.7."}, "notes": ["Charges from +1 to −1 were calculated, in a supercell of 48 atoms whose images lie 9.9 Å apart. There, at one mean-value k-point, away from Γ, VASP relaxed twelve defect structures with PBEsol, and then, with r²SCAN+rVV10, the best at each charge that the defect held. A relaxation stops, often at its first step in the second functional, once it is predicted to gain under 4 meV more in the first or 8 meV in the second, and that gain is counted. One that runs out of steps may have up to 50 meV left. The size correction (after Kumagai and Oba) uses a static permittivity of 7.5 to 8.4 by axis.", "VASP then ran DD-RSH-CAM on four of the defect's structures and on the perfect cell, with the atoms held. Those are the states that were stable in r²SCAN or might become so, and the hybrid hasn't tested any other charge. The valence-band top is the perfect cell's highest level, moved by r²SCAN's step from its k-point to the true top, and the gap of 3.3 eV is DD-RSH-CAM's by our DFT code. DD-RSH-CAM's share of exact exchange falls from 100% at short range to 19% at long range, which is the inverse of the crystal's electronic permittivity, and is half way between at 0.4 Å.", "Only the nearest neighbours are listed, so longer bonds may be left out.", "The remaining notes are on the crystal's structure and ground state.", "The gap in r²SCAN+rVV10 is typically 20 to 30% too narrow, by our tests."], "caution": "Some of these results are doubtful; see the notes after them.", "structure": {"cell": {"a": 7.22, "b": 8.419, "c": 6.824}, "sites": [["Li", "4a", 0.0872, 0.1233, 0], ["In", "4a", 0.0802, 0.6257, 0.0019], ["Se", "4a", 0.0811, 0.6307, 0.3823], ["Se", "4a", 0.0824, 0.121, 0.3722]], "relaxed_in": "r²SCAN+rVV10", "starting_structure": "a calculated one from the Materials Project"}, "values": {"host_band_gap_eV": 3.31, "stable_charges": [1, 0, -1], "transition_levels": [{"charges": "+1/0", "above_valence_band_eV": 2.5, "below_conduction_band_eV": 0.8}, {"charges": "0/-1", "above_valence_band_eV": 2.55, "below_conduction_band_eV": 0.76}]}, "ground_state": {"method": "r²SCAN+rVV10", "program": "our DFT code", "energy_above_hull_meV_per_atom": 0, "magnetic_order": "none"}, "notes_on_the_results": {"notes": ["As the Fermi level rises through the gap, the defect's charge goes from +1 to 0, then −1. (+1/0) lies 2.50 eV above the valence-band top and 0.80 eV below the conduction-band bottom. (0/−1) lies 2.55 eV above the valence-band top and 0.76 eV below the conduction-band bottom.", "Counting from the valence-band top, the study from r²SCAN+rVV10's energies, in HSE06's gap of 2.7 eV, has (+1/0) at 1.66 eV; (0/−1) unsettled at 2.30 eV. That puts (+1/0) 1.00 eV below HSE06's conduction-band bottom. That study's energy at a charge of 0 isn't plain r²SCAN's, whose self-interaction tends to spread a carrier. The trapped electron's energy is taken from its orbital, as calculated in the same structure without that carrier. Not all of that study's levels are settled.", "At a charge of +1, it has 4 Se at 2.55 Å, where In had 4 Se at 2.59 Å. At a charge of 0, with one unpaired electron and 93% of the atoms' spin on one Sn and four Se, it has 4 Se at 2.66 to 2.69 Å, where In had 4 Se at 2.59 Å. At a charge of −1, it has 4 Se at 2.73 to 3.24 Å, where In had 4 Se at 2.59 Å, and lies 0.3 Å off the site, and one Se atom has moved 1.0 Å away from the defect's site.", "With self-interaction taken out, the study in r²SCAN traps an electron 1.00 eV from the conduction-band bottom, at a charge of 0. Methods can differ by half an eV or more on such a carrier, even on one structure.", "The charge 0 is stable by only 0.02 eV, which is within this method's error, so it may not be stable at all.", "Another form of this crystal is 1 meV per atom lower, so this one may be unstable to a distortion that this supercell can't hold."]}, "run_times": {"this_property": ["Our DFT code, r²SCAN DFPT permittivity and Born charges with their ground state (16 atoms, 36 k-points, further k-points of its own for the field's response): 3.3 min on 4 vCPUs (Intel Xeon 6975P-C).", "Our DFT code, RPA@r²SCAN dielectric matrix at one q-point with its ground state (16 atoms, 2 k-points, 1,730 empty bands, 150 eV screening cutoff): 1.9 min on 16 vCPUs (Intel Xeon).", "Our DFT code, DD-RSH-CAM single point (16 atoms, 36 k-points): 3.1 min on 16 vCPUs (Intel Xeon).", "Our DFT code, r²SCAN single point, 2 runs (16 atoms): 13 s (24 k-points) and 29 s (96 k-points) on 4 vCPUs (Intel Xeon 6975P-C).", "Our DFT code, r²SCAN single point with band energies, 3 runs (16 atoms): from 15 s (24 k-points, bands at 4 k-points) to 53 s (54 k-points, bands at 4 k-points) on 4 vCPUs (Intel Xeon), summing to 2.0 min.", "Our DFT code, HSE06 single point (16 atoms, 36 k-points): 1.8 min on 16 vCPUs (AMD EPYC).", "Our DFT code, r²SCAN DFPT Γ-point phonons, permittivity and Born charges with their ground state (16 atoms, 36 k-points, further k-points of its own for the field's response): 73 s on 16 vCPUs (AMD EPYC).", "pydefect, finite-size charge corrections, 18 runs: 1 to 4 s each on 4 vCPUs, summing to 41 s.", "Its runs, timed or not, include those on the perfect crystal, and the semilocal search for the defect's structures."]}}